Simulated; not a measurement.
{"formula": "AlF3", "space_group": "Cmmm", "property": "effective masses", "method": {"name": "r²SCAN without spin–orbit coupling or phonons, as the bare bands' conductivity masses, averaged over each edge's carriers at 300 K", "program": "The DFT code and BoltzTraP2 26.3.1", "known_error": "We have no test on bands as narrow as its holes', whose masses depend strongly on the functional, and whose real carriers often hop as small polarons, while in our tests the electrons' masses of 12 semiconductors were 8% off HSE06's."}, "notes": ["A carrier's mass is the harmonic mean over directions.", "The distance to the next band is the least at one k-point, among the states within 0.1 eV of the edge.", "Coordinates of k are in the reciprocal axes of the conventional cell.", "The remaining notes are on the crystal's structure and ground state.", "The gap of a halide in r²SCAN is typically 25 to 35% too narrow, by our tests."], "structure": {"cell": {"a": 5.273, "b": 10.473, "c": 3.597}, "sites": [["Al", "4i", 0, 0.1346, 0], ["F", "4e", 0.25, 0.25, 0], ["F", "4g", 0.2197, 0, 0], ["F", "4j", 0, 0.1383, 0.5]], "relaxed_in": "r²SCAN", "starting_structure": "a calculated one from the Materials Project"}, "values": {"electron_mass_mₑ": 0.59, "electron_masses_by_direction_mₑ": {"along b": 0.57, "along c": 0.6, "along a": 0.61}, "electron_density_of_states_mass_mₑ": 0.59, "effective_density_of_conduction_states_at_300_K_per_cm3": 1.1e+19, "conduction_bottom_at": "Γ", "distance_to_the_next_conduction_band_eV": 4.51, "hole_mass_mₑ": 3.9, "hole_masses_by_direction_mₑ": {"along c": 2.0, "along b": 4.5, "along a": 21}, "hole_density_of_states_mass_mₑ": 5.5, "effective_density_of_valence_states_at_300_K_per_cm3": 3.2e+20, "valence_top_at": "zone-boundary point k = (0, 1, 0.5)", "distance_to_the_next_valence_band_eV": 0.07}, "ground_state": {"method": "r²SCAN", "program": "dft", "energy_above_hull_meV_per_atom": 50, "magnetic_order": "none"}, "notes_on_the_results": {"notes": ["The remaining notes are on the crystal's structure and ground state.", "The crystal's relaxation began in space group P-1 with 8 atoms in the primitive cell, and ended within 0.03 Å of the higher symmetry of space group Cmmm.", "The crystal lies 50 meV per atom above another structure of this formula, a measured one (COD 1000467) in space group R-3c."]}, "run_times": {"this_property": ["r²SCAN single point with band energies, 2 runs (8 atoms, 96 k-points): 9 s (bands at 151 k-points) and 9 s (bands at 260 k-points) on 4 vCPUs (AMD EPYC).", "r²SCAN single point with band energies, 3 runs (8 atoms, 96 k-points): from 5 s (bands at 320 k-points) to 7 s (bands at 299 k-points) on 16 vCPUs (AMD EPYC), summing to 18 s.", "BoltzTraP2, band interpolation and Boltzmann transport (8 atoms, 5 bands, 670 irreducible k-points): 11 s on 4 vCPUs (AMD EPYC).", "Together these used 6.7 vCPU-minutes."]}}